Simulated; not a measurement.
{"formula": "Ra2Mn3Bi2O2", "space_group": "I4/mmm", "property": "relaxed structure and formation energy", "method": {"name": "r²SCAN", "program": "our DFT code", "known_error": "On magnetic metals in our tests, it missed measured formation enthalpies by 0.08 eV per atom and volumes by 2% on average."}, "notes": ["DFT took every step of the relaxation. No distortion of lower symmetry was looked for, except any that an order of spins or orbitals brings, so the crystal may be unstable against one.", "The values with spin–orbit coupling rest on a further run, with no atom moved and the spins started along c. All the others leave it out. In our tests on six compounds, our DFT code and VASP differed by 0.01 eV per atom on average in the coupling's effect on the formation energy.", "The hull is built from a list of measured and predicted phases of these elements, in the same method. Most of those were relaxed by a learned potential and then loosely by DFT, which in a few left the potential's cell as it was.", "In our tests the cohesive energies of 22 transition metals missed by 0.4 eV per atom on average, and a compound carries its elements' errors in proportion.", "Without spin–orbit coupling, which lowers free atoms of Tl, Pb, Bi and Po, the cohesive energy is too high.", "A label such as Mn1 counts that element's sites, in the structure's order.", "Our list of phases has no other structure of this formula, so none was compared.", "Nearly all the compounds of Ra from which the hull is built are copies of like elements' compounds, so a missing competing phase is likelier than usual.", "Radium has no stable isotope, so this crystal is radioactive.", "r²SCAN can give a metal moments that are too large, or that the real one lacks, and can choose the wrong order.", "r²SCAN's large moments on Mn made several metals' volumes over 5% too large in our tests."], "caution": "Some of these results are doubtful; see the notes after them.", "values": {"formation_energy_eV_per_atom": -1.281, "energy_above_hull_meV_per_atom": 54, "cohesive_energy_eV_per_atom": 3.82, "band_gap_eV": 0.0, "states_at_fermi_level_per_eV_per_atom": 0.02, "unenhanced_sommerfeld_coefficient_mJ_per_K2_per_mol_of_atoms": 0.06, "density_g_per_cm3": 8.19, "volume_Å3_per_atom": 24.04, "magnetic_order": "antiferromagnetic", "kind_of_order_is_decided_in_this_method": true, "net_moment_μB_per_formula_unit": 0.0, "formation_energy_with_spin_orbit_eV_per_atom": -1.267, "band_gap_with_spin_orbit_eV": 0.0, "states_at_fermi_level_with_spin_orbit_per_eV_per_atom": 0.02, "dimensions_of_bonding": 3, "is_polar": false, "nearest_neighbours_Å": {"Mn–O": 2.22, "Mn–Bi": 2.82, "Ra–O": 2.85}, "neighbours": {"Ra": "4 O at 2.85 Å, 1 Ra at 3.59 Å, 4 Mn at 3.61 Å and 4 Bi at 3.70 Å", "Mn1": "4 O at 2.22 Å [MnO₄ square]", "Mn2": "4 Bi at 2.82 Å and 4 Mn at 3.13 Å", "Bi": "4 Mn at 2.82 Å and 4 Ra at 3.70 Å", "O": "2 Mn at 2.22 Å (180° apart) and 4 Ra at 2.85 Å [OMn₂Ra₄ octahedron, angles 78 to 102°]"}, "lowest_mixture_of_other_formulas": [{"formula": "Ra2Mn2Bi2O", "space_group": "P6_3/mmc", "share_of_atoms": 0.778, "formation_energy_eV_per_atom": -1.17, "structure_is_by_analogy": true}, {"formula": "MnO", "space_group": "I-4m2", "share_of_atoms": 0.222, "formation_energy_eV_per_atom": -1.911, "structure_is_from": "our own calculations"}], "energy_above_that_mixture_meV_per_atom": 54}, "structure": {"cell": {"a": 4.431, "c": 22.046}, "sites": [["Ra", "4e", 0, 0, 0.4185], ["Mn", "2a", 0, 0, 0], ["Mn", "4d", 0, 0.5, 0.25], ["Bi", "4e", 0, 0, 0.1711], ["O", "4c", 0, 0.5, 0]], "relaxed_in": "r²SCAN", "before_relaxation": {"source": "a guess, made by putting other elements into a known structure and scaling its cell", "space_group": "I4/mmm", "cell": {"a": 4.499, "c": 21.788}, "sites": [["Ra", "4e", 0, 0, 0.4244], ["Mn", "2a", 0, 0, 0], ["Mn", "4d", 0, 0.5, 0.25], ["Bi", "4e", 0, 0, 0.1592], ["O", "4c", 0, 0.5, 0]]}}, "notes_on_the_results": {"notes": ["The states at the Fermi level are averaged over about 0.1 eV. Its bands overlap so little that this average may be what gives it most of them, so they and the Sommerfeld coefficient are only rough.", "Through its 4 O, Ra shares a face with 1 Ra, edges with 4 Mn, and corners with 8 Ra (Ra–O–Ra 102 to 180°). Through its 4 O, Mn1 shares edges with 8 Ra, and corners with 4 Mn (Mn–O–Mn 180°). That count leaves out Bi.", "The formation energy is relative to bcc Ra, antiferromagnetic δ-Mn (lower in r²SCAN than its usual form), rhombohedral Bi and O₂ molecules.", "The MnO in the mixture lies 37 meV per atom below its usual form, which is in space group Fm-3m (COD 9006658).", "It has no gap, as the valence and conduction bands overlap, by at least 0.09 eV.", "With spin–orbit coupling it has no gap, as the valence and conduction bands overlap by at least 0.06 eV. Without it there is none, as they overlap by at least 0.09 eV. The two overlaps come from different k-points, so a change in them needn't all be the coupling's.", "Its bands, in r²SCAN, touch or overlap only slightly, and that functional can close a real gap."]}, "run_times": {"relaxation_and_ground_state": ["Our DFT code, r²SCAN single point, 4 runs (9 atoms, spin-polarised): from 42 s (75 k-points) to 70 s (243 k-points, light settings) on 4 vCPUs (Intel Xeon), summing to 3.4 min.", "Our DFT code, r²SCAN single point, 8 runs (spin-polarised): from 26 s to 86 s (both of those: 18 atoms, 100 k-points, light settings) on 16 vCPUs (Intel Xeon), summing to 7.1 min.", "Our DFT code, r²SCAN relaxation, 2 runs (spin-polarised): 2.8 min (9 atoms, 243 k-points, 9 steps) and 4.8 min (18 atoms, 98 k-points, 10 steps) on 16 vCPUs (Intel Xeon).", "Our DFT code, r²SCAN single point with band energies, 2 runs (18 atoms, 252 k-points, spin-polarised): 4.0 min (bands at 19 k-points) and 4.5 min (bands at 129 k-points) on 16 vCPUs (Intel Xeon).", "Our DFT code, r²SCAN single point with density of states (18 atoms, 50 k-points, 400-point k-mesh for the density of states, spin-polarised): 2.7 min on 16 vCPUs (Intel Xeon).", "Our DFT code, r²SCAN+SOC single point with density of states (18 atoms, 50 k-points, 400-point k-mesh for the density of states): 21 min on 16 vCPUs (Intel Xeon).", "Our DFT code, r²SCAN+SOC single point with band energies (18 atoms, 50 k-points, bands at 11 k-points): 12 min on 16 vCPUs (Intel Xeon).", "Together these used 16 vCPU-hours."]}}